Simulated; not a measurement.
{"formula": "C9H18F3O3STe2", "space_group": "P-1", "property": "orbital make-up of the electronic states", "method": {"name": "r²SCAN+rVV10, with Löwdin's projections of the states", "program": "our DFT code", "known_error": "In our tests on 61 crystals, our DFT code and VASP agreed within 0.05 eV on a centre and 1 point on a share nine times in ten, but another choice of orbitals often changes a share by 10 to 60% of itself, and typically moves a centre by 0.1 eV, or by 0.3 for an early metal's d and 0.7 for a metal's p."}, "notes": ["Our DFT code projects the states on free atoms' orbitals, made orthogonal by Löwdin's method, and our own script averages over energy, so counts and shares are approximate.", "A shell's centre is the mean energy of the middle 80% of its filled states, over all its element's atoms, and its marks are the means around their 10% and 90% points. Its count includes its share of the bonds, so a formally empty shell has one too.", "Energies are from the valence-band top, and states are counted down to −12 eV, or −17 for Te 5s. A shell may have gaps between its marks, so its centre is a mean and needn't be a level. Weight in a distant band can pull a mark far out, and the centre too.", "The shares of the highest filled and the lowest empty state are means over any states that are degenerate with them. Those within 0.3 eV can differ, since a flatter band nearby can outweigh that state.", "The rest of the states lies in shells that aren't named, such as most elements' outer s, or in no orbital, as between the atoms.", "These states are calculated without spin–orbit coupling, which would split Te 5p."], "caution": "Some of these results are doubtful; see the notes after them.", "values": {"filled_shells": {"C 2p": {"electrons_per_atom": 2.9, "centre_eV": -4.78, "lower_mark_eV": -8.6, "upper_mark_eV": -2.6}, "H 1s": {"electrons_per_atom": 0.7, "centre_eV": -4.82, "lower_mark_eV": -8.8, "upper_mark_eV": -2.8}, "O 2p": {"electrons_per_atom": 4.8, "centre_eV": -3.78, "lower_mark_eV": -7.3, "upper_mark_eV": -1.6}, "Te 5s": {"electrons_per_atom": 1.8, "centre_eV": -10.63, "lower_mark_eV": -13.5, "upper_mark_eV": -5.4}, "Te 5p": {"electrons_per_atom": 3.5, "centre_eV": -2.42, "lower_mark_eV": -5.8, "upper_mark_eV": -0.4}, "S 3p": {"electrons_per_atom": 1.4, "centre_eV": -7.0, "lower_mark_eV": -10.7, "upper_mark_eV": -5.3}, "F 2p": {"electrons_per_atom": 5.1, "centre_eV": -6.86, "lower_mark_eV": -10.3, "upper_mark_eV": -4.9}}, "shares_within_0.3_eV_of_the_valence_band_top_percent": {"Te 5p": 89, "C 2p": 4, "O 2p": 2, "Te 5s": 2, "H 1s": 1, "the rest": 2}, "shares_within_0.3_eV_of_the_conduction_band_bottom_percent": {"Te 5p": 92, "C 2p": 3, "Te 5s": 2, "H 1s": 1, "O 2p": 1, "the rest": 2}, "shares_of_the_highest_filled_state_percent": {"Te 5p": 88, "C 2p": 4, "O 2p": 3, "Te 5s": 2, "H 1s": 1, "the rest": 2}, "shares_of_the_lowest_empty_state_percent": {"Te 5p": 92, "C 2p": 2, "Te 5s": 2, "H 1s": 1, "the rest": 3}}, "structure": {"cell": {"a": 7.878, "b": 9.47, "c": 10.647, "alpha": 84.9, "beta": 88.17, "gamma": 69.09}, "sites": [["C", "2i", 0.0046, 0.3231, 0.3785], ["C", "2i", 0.203, 0.0385, 0.8884], ["C", "2i", 0.2533, 0.8941, 0.3191], ["C", "2i", 0.3068, 0.0361, 0.6643], ["C", "2i", 0.3608, 0.6157, 0.278], ["C", "2i", 0.3647, 0.978, 0.8009], ["C", "2i", 0.4101, 0.7423, 0.3272], ["C", "2i", 0.4466, 0.8051, 0.8079], ["C", "2i", 0.4743, 0.6953, 0.4637], ["H", "2i", 0.0987, 0.991, 0.8707], ["H", "2i", 0.1348, 0.8839, 0.37], ["H", "2i", 0.1431, 0.1618, 0.8722], ["H", "2i", 0.2117, 0.9375, 0.2219], ["H", "2i", 0.2076, 0.9898, 0.6338], ["H", "2i", 0.2404, 0.0115, 0.9879], ["H", "2i", 0.2906, 0.9796, 0.3618], ["H", "2i", 0.2441, 0.1597, 0.6559], ["H", "2i", 0.2442, 0.6003, 0.3271], ["H", "2i", 0.3468, 0.7544, 0.7879], ["H", "2i", 0.3656, 0.6807, 0.5235], ["H", "2i", 0.4089, 0.4102, 0.529], ["H", "2i", 0.4224, 1.0034, 0.5999], ["H", "2i", 0.4381, 0.2342, 0.2562], ["H", "2i", 0.4705, 1.0209, 0.8258], ["H", "2i", 0.4757, 0.5089, 0.2833], ["H", "2i", 0.4863, 0.217, 0.4998], ["H", "2i", 0.475, 0.2466, 0.7285], ["O", "2i", -0.004, 0.5547, 0.2241], ["O", "2i", 0.0902, 0.3036, 0.1419], ["O", "2i", 0.2285, 0.5641, 0.8028], ["Te", "2i", 0.2687, 0.6567, 0.0839], ["Te", "2i", 0.4334, 0.3008, 0.0111], ["S", "2i", 0.0387, 0.585, 0.7834], ["F", "2i", 0.0329, 0.8049, 0.6116], ["F", "2i", 0.0979, 0.5861, 0.5375], ["F", "2i", 0.1793, 0.2873, 0.4098]], "relaxed_in": "r²SCAN+rVV10", "starting_structure": "a measured one from the Crystallography Open Database"}, "ground_state": {"method": "r²SCAN+rVV10", "program": "our DFT code", "energy_above_hull_meV_per_atom": 188, "magnetic_order": "none"}, "notes_on_the_results": {"notes": ["What a shell has below the lowest energy that is counted, as in the 2s bands of N, O and F, is left out, so its count can be short. That limit may run through a band here, so the marks and centres of S 3p and F 2p may depend on it.", "The remaining notes are on the crystal's structure and ground state.", "Its volume ends 5% smaller than in the measured structure from which it began. The calculation leaves out thermal and zero-point expansion.", "In our tests on crystals of molecules, so narrow a gap in r²SCAN+rVV10 was typically 25 to 40% narrower than HSE06's, which may itself be too narrow."]}, "run_times": {"this_property": ["Our DFT code, r²SCAN+rVV10 single point with density of states (72 atoms, 36 k-points, 336-point k-mesh for the density of states): 7.5 min on 16 vCPUs (Intel Xeon)."]}}